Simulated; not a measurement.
{"property": "hyperfine couplings of a paramagnetic defect, as ESR and ENDOR would see them", "host": "wurtzite GaN", "formula": "GaN", "defect": "Fe on a site of Ga next to a vacancy of Ga", "symbol": "Fe_Ga–v_Ga", "charge": -2, "spin_S": "3", "method": "Every coupling is calculated by DFT, and not measured, in the plane-wave PAW program VASP 6.6.1 (a patched build), with the tensors as in Szász, Hornos, Marsman and Gali (Phys. Rev. B 88, 075202). Each is under its method's name: the screened hybrid HSE06; DD-PBE0, an unscreened hybrid with a share of 1/ε∞ = 0.184 of exact exchange (with ε∞ from r²SCAN in our DFT code); the meta-GGA r²SCAN; or the GGA PBEsol. With less exact exchange a trapped carrier tends to spread further. The cell has 156 sites, on r²SCAN's lattice from our DFT code, with the Γ point alone, a cutoff of 405 eV and the PAW files Fe_pv, Ga_d_GW and N. The starting structure and the spin came from an earlier search over sites, shapes and spins, in r²SCAN and HSE06 in our DFT code. HSE06 relaxed it at that spin, aiming at forces under 0.05 eV/Å. Each method was then made self-consistent at that one structure and spin, from HSE06's orbitals. To show the one k-point's error, which is probably smaller in the hybrids, PBEsol was also run on a 2×2×2 Monkhorst–Pack mesh. The contact term includes VASP's perturbative term for the core's polarisation at Fe and N, which VASP finds with a GGA's potential in every method. It leaves out the frozen core's polarisation at Ga. No zero-field splitting is given, since this method can't give one for spins on heavier atoms or on separate anions. The calculation is scalar-relativistic, with no spin–orbit coupling, and so has no g shift and no orbital term. It has no vibrations either. Nuclear spins, moments and abundances are from EasySpin's table, after Stone (IAEA INDC(NDS)-0658 and 0650).", "lab_check": "For transition-metal guests' own nuclei, the method missed its check against 28 measured couplings: HSE06's median error in a coupling's size was 39%, with 8 within 30%. DD-PBE0's was 39%, r²SCAN's 51% and PBEsol's 48%. Even the 16 d³ and d⁵ ions of V to Fe, which have little orbital moment, were all too small in size in HSE06, by 30 to 57%. The 5 d⁷ and d⁸ ions of Co, Ni and Cu, whose orbital term is left out, were all too large, by 15 to 216%. For nuclei other than transition-metal guests' own, the method passed its check against 73 measured couplings of 45 centres: HSE06's median error in a coupling's size was 7%, with 65 within 30%. DD-PBE0's was 7%, r²SCAN's 10% and PBEsol's 19%. HSE06's median error in 16 measured quadrupole couplings' sizes was 8%, and 58 of 71 centres had the point group of their source's model. Signs weren't checked, and many of the measured values were read from abstracts or from others' tables. Another 8 measured centres have no finished calculation.", "known_error": "In tests in HSE06 on a few centres, the largest coupling of the atom with the most spin changed by up to 7% in a cell twice as large (5 centres, in SiC, AlN, Si₃N₄ and HfO₂), by up to 3% with a higher cutoff and finer grids (9 centres), and by under 1% when relaxed further (10). In the first two of those tests, weaker couplings changed by up to 11% and 6%. All of those were at the Γ point. For five more centres in smaller cells of InGaZnO₄, In₂O₃ and ZnO, three of them at a mean-value point, the higher cutoff and finer grids changed none by over 4%. In narrower gaps the spin reaches further, and the errors are larger: for Se⁺ in Si, in PBEsol, 512 sites on a mesh changed the nearest Si's coupling by about 20%, and a weaker one by over a factor of two. Each PAW file was tested on a few small radicals or free ions, against all-electron X2C in PySCF in the same functional, with the coupling's operator by our own code. Each isotope below has VASP's error in a for the worst test with s-like spin, and for the worst with pure p or d spin, whose a comes from polarisation alone, where there was such a test. Those errors are percentages of the all-electron HSE06 value, and a positive one lies on the side away from zero. With p or d spin, much of r²SCAN's and PBEsol's difference from HSE06 in a is this error in the core's treatment, so b and the atoms' spins compare the functionals more fairly. The field gradients weren't tested in that way. Quadrupole couplings of B, Zn, Ga, Ge and In may be somewhat off. Searching 61 defects again, with three times the random moves, found a lower state at 7 of their 183 stable charges (4%).", "definitions": "Couplings are for H = S·A·I, with the state's whole spin S, and include the sign of the isotope's magnetic moment. The isotropic part a is the contact term. The axial part b is half of the dipolar principal value of largest size, so an axial tensor has a + 2b along its axis and a − b across it. At g = 2, 28.0 MHz splits a line by 1 mT. Vzz is the electric field gradient's principal value of largest size, and η is |Vxx − Vyy|/|Vzz|. In the methods other than HSE06, b and Vzz are from the principal values whose axes lie nearest to HSE06's. An atom's spin is the net spin, in electrons, of all the space that is nearer to it than to any other atom, so a vacancy's is shared among its neighbours. The parts by angular momentum are those within its PAW sphere, which misses much of a diffuse orbital and can take in some of a neighbour's. Places are in Å from the defect's middle. They and the axes are in the Cartesian frame of the primitive cell below. A small v is a vacancy.", "notes": ["Another state, with Sz = 2, was relaxed too, and in HSE06 lies 0.02 eV above this one. That one has opposed spins, and so is a mixture of spin states, whose own energies usually lie further apart.", "In PBEsol and PBEsol on the mesh a level is partly filled, or a filled one lies above an empty one, so there the state isn't a gapped ground state at this spin.", "Spin lies in the d shell of Fe. Except in high-spin d⁵ and octahedral d³, the missing orbital term can change its couplings by up to a factor of three, or even their sign."], "structure_in_HSE06": {"in_words": "One Fe lies on a 4-fold site of Ga, with 4 N at 1.84 to 2.00 Å. A 4-fold site of Ga is empty, 3.15 Å from the Fe.", "atoms_as_element_x_y_z_spin": ["Fe 0.00 -0.92 -1.28 4.07", "N 0.01 -1.11 0.55 0.35", "N -1.63 -1.85 -1.98 0.13", "N 1.63 -1.85 -1.98 0.13", "N -0.01 0.96 -1.97 0.12", "N -1.72 1.93 0.58 0.02", "N 0.02 0.93 3.39 0.03", "N 1.82 1.97 0.55 0.85"]}, "spin_on_all_atoms_by_element": {"HSE06": {"Fe": 4.07, "Ga": 0.1, "N": 1.83}, "DD-PBE0": {"Fe": 4.01, "Ga": 0.11, "N": 1.88}, "r²SCAN": {"Fe": 3.94, "Ga": 0.12, "N": 1.95}, "PBEsol": {"Fe": 3.77, "Ga": 0.19, "N": 2.04}, "PBEsol on the mesh": {"Fe": 3.77, "Ga": 0.2, "N": 2.03}}, "isotopes": {"⁵⁷Fe": {"I": "1/2", "γ/2π_MHz/T": 1.379, "natural_abundance_percent": 2.119, "tests_on_radicals": {"with pure d spin": {"all_electron_a_in_HSE06_MHz": -40.0, "VASP's_error_percent": {"HSE06": -3, "r²SCAN": 23, "PBEsol": 2}}}}, "¹⁴N": {"I": "1", "γ/2π_MHz/T": 3.078, "Q_barn": 0.02044, "natural_abundance_percent": 99.632, "tests_on_radicals": {"with s-like spin": {"all_electron_a_in_HSE06_MHz": 127, "VASP's_error_percent": {"HSE06": 2, "r²SCAN": 13, "PBEsol": 5}}, "with pure p spin": {"all_electron_a_in_HSE06_MHz": 26.2, "VASP's_error_percent": {"HSE06": 6, "r²SCAN": 67, "PBEsol": 22}}, "VASP's_error_in_b_in_HSE06_percent": 3}}, "⁶⁹Ga": {"I": "3/2", "γ/2π_MHz/T": 10.248, "Q_barn": 0.171, "natural_abundance_percent": 60.108, "tests_on_radicals": {"with s-like spin": {"all_electron_a_in_HSE06_MHz": 1783, "VASP's_error_percent": {"HSE06": -1, "r²SCAN": -3, "PBEsol": 0}}, "with pure p spin": {"all_electron_a_in_HSE06_MHz": -310, "VASP's_error_percent": {"HSE06": 22, "r²SCAN": 31, "PBEsol": 5}}, "VASP's_error_in_b_in_HSE06_percent": -2}}}, "about_the_shells": "No symmetry was imposed on the runs. The approximate point group has those of the crystal's operations that keep the nearby atoms within 0.07 Å (0.2 Å in a flexible network, if its bonds match), and the main spins and their couplings within 15%, in HSE06 or on a mesh if one was run. Spins and tensors are averaged over it, since the supercell and its k-point often have less symmetry than the defect. Where they split like nuclei by more than that, the group found is too low. A shell is the nuclei of one element that lie about as far from the defect's middle and whose principal values match within about 5% of the largest, by symmetry or by chance. Its values are their mean, and its place, neighbours and axis are those of one of them. Only the defect's own atoms, those with the most spin and the most strongly coupled are given, and none that lies nearly as close to the defect's image in the next cell. The values are for one frozen structure, whose spin can be gathered on fewer atoms than ESR finds. A real centre that hops or tunnels between like distortions shows their average, and one on another of the host's sites may differ.", "approximate_point_group": "C1", "shells": [{"nucleus": "⁵⁷Fe", "count": 1, "role": "the defect's own and the one with the most spin in HSE06", "place_Å": "0.00 -0.92 -1.28", "neighbours": "4 N at 1.84 to 2.00 Å", "spin_on_each_atom": {"HSE06": 4.073, "DD-PBE0": 4.006, "r²SCAN": 3.936, "PBEsol": 3.766, "PBEsol on the mesh": 3.766}, "spin_in_its_sphere_in_HSE06": {"s": 0.02, "p": 0.085, "d": 3.879}, "isotropic_a_MHz": {"HSE06": -11.4, "DD-PBE0": -10.7, "r²SCAN": -7.78, "PBEsol": -8.05, "PBEsol on the mesh": -8.04}, "core's_part_of_a_in_HSE06_MHz": -22.3, "axial_b_MHz": {"HSE06": -0.4, "DD-PBE0": -0.4, "r²SCAN": -0.35, "PBEsol": -0.36, "PBEsol on the mesh": -0.36}, "principal_values_in_HSE06_MHz": [-12.2, -11.4, -10.6]}, {"nucleus": "¹⁴N", "count": 1, "place_Å": "1.82 1.97 0.55", "from_the_nearest_atom_with_the_most_spin_Å": 3.88, "neighbours": "3 Ga at 1.92 to 1.93 Å", "spin_on_each_atom": {"HSE06": 0.853, "DD-PBE0": 0.821, "r²SCAN": 0.785, "PBEsol": 0.606, "PBEsol on the mesh": 0.61}, "spin_in_its_sphere_in_HSE06": {"s": 0.024, "p": 0.543}, "isotropic_a_MHz": {"HSE06": 6.27, "DD-PBE0": 5.73, "r²SCAN": 9.97, "PBEsol": 3.83, "PBEsol on the mesh": 3.9}, "core's_part_of_a_in_HSE06_MHz": -6.58, "axial_b_MHz": {"HSE06": 6.47, "DD-PBE0": 6.28, "r²SCAN": 6.08, "PBEsol": 4.58, "PBEsol on the mesh": 4.61}, "principal_values_in_HSE06_MHz": [19.2, -0.27, -0.13], "axis_of_b_in_HSE06": "0.82 0.47 -0.32", "quadrupole_coupling_eQVzz/h_MHz": {"HSE06": 4.16, "DD-PBE0": 3.92, "r²SCAN": 3.58, "PBEsol": 2.03, "PBEsol on the mesh": 2.06}, "η_in_HSE06": 0.03}, {"nucleus": "⁶⁹Ga", "count": 1, "place_Å": "1.57 3.72 1.31", "from_the_nearest_atom_with_the_most_spin_Å": 5.54, "neighbours": "4 N at 1.92 to 1.96 Å", "spin_on_each_atom": {"HSE06": -0.005, "DD-PBE0": -0.005, "r²SCAN": -0.007, "PBEsol": -0.003, "PBEsol on the mesh": -0.003}, "spin_in_its_sphere_in_HSE06": {"s": -0.006, "p": -0.011, "d": 0.009}, "isotropic_a_MHz": {"HSE06": -17.3, "DD-PBE0": -16.5, "r²SCAN": -17.3, "PBEsol": -13.0, "PBEsol on the mesh": -12.7}, "axial_b_MHz": {"HSE06": -0.13, "DD-PBE0": -0.15, "r²SCAN": -0.1, "PBEsol": -0.2, "PBEsol on the mesh": -0.2}, "principal_values_in_HSE06_MHz": [-17.5, -17.3, -17.0], "quadrupole_coupling_eQVzz/h_MHz": {"HSE06": 14.1, "DD-PBE0": 14.0, "r²SCAN": 13.7, "PBEsol": 13.3, "PBEsol on the mesh": 13.1}, "η_in_HSE06": 0.26}, {"nucleus": "⁶⁹Ga", "count": 1, "place_Å": "3.21 0.88 1.31", "from_the_nearest_atom_with_the_most_spin_Å": 4.5, "neighbours": "4 N at 1.92 to 1.96 Å", "spin_on_each_atom": {"HSE06": -0.004, "DD-PBE0": -0.004, "r²SCAN": -0.006, "PBEsol": -0.001, "PBEsol on the mesh": -0.001}, "spin_in_its_sphere_in_HSE06": {"s": -0.006, "p": -0.011, "d": 0.009}, "isotropic_a_MHz": {"HSE06": -17.1, "DD-PBE0": -16.3, "r²SCAN": -17.1, "PBEsol": -12.7, "PBEsol on the mesh": -12.5}, "axial_b_MHz": {"HSE06": -0.16, "DD-PBE0": -0.17, "r²SCAN": -0.15, "PBEsol": -0.24, "PBEsol on the mesh": -0.23}, "principal_values_in_HSE06_MHz": [-17.4, -17.1, -16.8], "quadrupole_coupling_eQVzz/h_MHz": {"HSE06": 13.7, "DD-PBE0": 13.6, "r²SCAN": 13.3, "PBEsol": 12.9, "PBEsol on the mesh": 12.9}, "η_in_HSE06": 0.2}, {"nucleus": "⁶⁹Ga", "count": 2, "place_Å": "1.57 -1.83 1.28", "from_the_nearest_atom_with_the_most_spin_Å": 3.13, "neighbours": "4 N at 1.86 to 1.98 Å", "spin_on_each_atom": {"HSE06": 0.021, "DD-PBE0": 0.023, "r²SCAN": 0.024, "PBEsol": 0.03, "PBEsol on the mesh": 0.03}, "spin_in_its_sphere_in_HSE06": {"s": 0.004, "p": 0.011, "d": 0.008}, "isotropic_a_MHz": {"HSE06": 12.9, "DD-PBE0": 14.3, "r²SCAN": 15.7, "PBEsol": 19.8, "PBEsol on the mesh": 20.4}, "axial_b_MHz": {"HSE06": 1.42, "DD-PBE0": 1.51, "r²SCAN": 1.53, "PBEsol": 1.77, "PBEsol on the mesh": 1.75}, "principal_values_in_HSE06_MHz": [15.8, 11.7, 11.3], "axis_of_b_in_HSE06": "0.87 -0.35 0.35", "quadrupole_coupling_eQVzz/h_MHz": {"HSE06": -24.5, "DD-PBE0": -24.0, "r²SCAN": -23.2, "PBEsol": -21.9, "PBEsol on the mesh": -21.9}, "η_in_HSE06": 0.18}, {"nucleus": "⁶⁹Ga", "count": 1, "place_Å": "1.57 1.83 -1.36", "from_the_nearest_atom_with_the_most_spin_Å": 3.17, "neighbours": "4 N at 1.90 to 1.96 Å", "spin_on_each_atom": {"HSE06": 0.005, "DD-PBE0": 0.006, "r²SCAN": 0.004, "PBEsol": 0.013, "PBEsol on the mesh": 0.013}, "spin_in_its_sphere_in_HSE06": {"s": -0.003, "p": -0.008, "d": 0.013}, "isotropic_a_MHz": {"HSE06": -9.82, "DD-PBE0": -8.41, "r²SCAN": -8.91, "PBEsol": -2.9, "PBEsol on the mesh": -2.37}, "axial_b_MHz": {"HSE06": 1.12, "DD-PBE0": 1.12, "r²SCAN": 1.12, "PBEsol": 1.16, "PBEsol on the mesh": 1.16}, "principal_values_in_HSE06_MHz": [-11.4, -10.4, -7.59], "axis_of_b_in_HSE06": "0.75 0.53 0.39", "quadrupole_coupling_eQVzz/h_MHz": {"HSE06": -16.7, "DD-PBE0": -16.6, "r²SCAN": -16.1, "PBEsol": -16.1, "PBEsol on the mesh": -16.1}, "η_in_HSE06": 0.52}, {"nucleus": "¹⁴N", "count": 1, "place_Å": "0.01 -1.11 0.55", "from_the_nearest_atom_with_the_most_spin_Å": 1.84, "neighbours": "1 Fe at 1.84 Å and 2 Ga at 1.86 to 1.87 Å", "spin_on_each_atom": {"HSE06": 0.346, "DD-PBE0": 0.361, "r²SCAN": 0.368, "PBEsol": 0.394, "PBEsol on the mesh": 0.392}, "spin_in_its_sphere_in_HSE06": {"s": 0.015, "p": 0.219}, "isotropic_a_MHz": {"HSE06": 5.96, "DD-PBE0": 5.74, "r²SCAN": 7.55, "PBEsol": 5.07, "PBEsol on the mesh": 5.08}, "core's_part_of_a_in_HSE06_MHz": -2.79, "axial_b_MHz": {"HSE06": 1.21, "DD-PBE0": 1.23, "r²SCAN": 1.17, "PBEsol": 1.13, "PBEsol on the mesh": 1.13}, "principal_values_in_HSE06_MHz": [8.38, 5.66, 3.85], "axis_of_b_in_HSE06": "0.02 0.83 0.55", "quadrupole_coupling_eQVzz/h_MHz": {"HSE06": 1.18, "DD-PBE0": 1.17, "r²SCAN": 1.19, "PBEsol": 1.17, "PBEsol on the mesh": 1.16}, "η_in_HSE06": 0.97}, {"nucleus": "⁶⁹Ga", "count": 1, "place_Å": "-1.60 -1.83 -3.91", "from_the_nearest_atom_with_the_most_spin_Å": 3.21, "neighbours": "4 N at 1.93 to 1.95 Å", "spin_on_each_atom": {"HSE06": 0.008, "DD-PBE0": 0.009, "r²SCAN": 0.009, "PBEsol": 0.013, "PBEsol on the mesh": 0.013}, "spin_in_its_sphere_in_HSE06": {"s": 0.002, "p": 0.004, "d": 0.003}, "isotropic_a_MHz": {"HSE06": 5.69, "DD-PBE0": 6.37, "r²SCAN": 7.01, "PBEsol": 9.59, "PBEsol on the mesh": 9.08}, "axial_b_MHz": {"HSE06": 0.64, "DD-PBE0": 0.67, "r²SCAN": 0.66, "PBEsol": 0.75, "PBEsol on the mesh": 0.74}, "principal_values_in_HSE06_MHz": [6.97, 5.39, 4.72], "axis_of_b_in_HSE06": "0.07 0.05 1.00", "quadrupole_coupling_eQVzz/h_MHz": {"HSE06": -4.07, "DD-PBE0": -4.04, "r²SCAN": -3.84, "PBEsol": -3.87, "PBEsol on the mesh": -3.85}, "η_in_HSE06": 0.3}], "agreement_between_methods": {"about": "Each is against HSE06. The overlap is 1 − Σ|s − s′|/Σ(|s| + |s′|) over all atoms, and is 1 where their spins are the same. The counts and the mean are over the shells above that have a principal value of 5 MHz or more in HSE06, and the mean is of the changes' sizes, in the principal value whose axis lies nearest to that of HSE06's largest.", "DD-PBE0": {"overlap_of_the_atoms'_spins": 0.98, "shells_with_the_same_sign_of_a": "8 of 8", "same_strongest_shell": true, "mean_change_in_the_largest_principal_value_percent": 7}, "r²SCAN": {"overlap_of_the_atoms'_spins": 0.97, "shells_with_the_same_sign_of_a": "8 of 8", "same_strongest_shell": true, "mean_change_in_the_largest_principal_value_percent": 14}, "PBEsol": {"overlap_of_the_atoms'_spins": 0.91, "shells_with_the_same_sign_of_a": "8 of 8", "same_strongest_shell": false, "mean_change_in_the_largest_principal_value_percent": 36}}, "host_crystal": {"space_group": "P6_3mc", "primitive_cell_Å": ["3.1839 0.0000 0.0000", "-1.5920 2.7574 0.0000", "0.0000 0.0000 5.1846"], "supercell_matrix": [[3, -1, 1], [-2, -3, 2], [1, -2, -2]], "nearest_image_Å": 12.6}, "run_times": ["a rough start in PBEsol or PBEsol+U, an HSE06 relaxation, and the couplings in HSE06 and then in the three other methods, and in PBEsol on a mesh, in VASP (155 atoms): 5,992 s on 32 vCPUs (Intel Xeon).", "a rough start in PBEsol or PBEsol+U and an HSE06 relaxation of the other state, in VASP (155 atoms): 2,128 s on 32 vCPUs (AMD EPYC)."]}